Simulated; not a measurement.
{"material": "amorphous Hf₀.₆Ge₀.₄O₂ on 4H-SiC", "family": "amorphous insulators on GaN and silicon carbide", "design": {"channel": "4H-SiC", "host": "Hf", "guest": "Ge", "share": 0.4, "nitrogen": 0}, "what": "one cell of amorphous Hf₀.₆Ge₀.₄O₂", "formula": "Hf21Ge14O70", "method": "Quenched from the melt with the learned potential PET-MAD, which also gave the vibrations, and relaxed with its cell in r²SCAN (our DFT code). The gap with vibrations is from one snapshot, so its difference from the gap at rest is noisy. A gap is at Γ. It passes over one filled level for every 20 anions, and up to as many empty ones that are spread over fewer than ten atoms. The optical permittivity is from r²SCAN in VASP.", "check_against_measurements": {"summary": "Barriers for holes were compared with 18 photoemission values from three groups, mostly of simple oxides on GaN. A change of insulator within one group's values was 0.63 eV off, against 1.03 eV for predicting no change, but among the metal oxides alone it was hardly better than predicting no change. Barriers for electrons failed the same check (1.6 eV off, no better than no change), and oxynitrides, the interface's own dipole and the other properties are unchecked.", "properties": {"barrier for holes": {"bar": "missed, with an error in a change of 0.63 eV, where 0.5 was allowed and predicting no change gives 1.03", "least_change_taken_as_resolved": "0.65 eV"}}, "failed": {"barrier for electrons": "an error in a change of 1.63 eV, against a bar of 0.50 and 1.60 for predicting no change"}}, "known_limit": "Against 12 measured cases on GaN and SiC, ten of this method's conduction edges were within about 0.8 eV, as often high as low. MgO's was about 3 eV too low, and that of an oxide of Al and Ti 1.5 eV too high. So a change in the barrier for electrons between insulators was no better than predicting none.", "caveats": ["By our own rule, a cell is partly crystallised if its cations' strongest Bragg peak is over half a perfect crystal's. Glassy ones have 0.15 to 0.4 of it, and some lie between.", "The hybrid's gaps of these glasses can miss those of real films by about 2 eV either way. Silica's is 9.9 eV against a measured 8.9 (Afanas'ev and Stesmans, 2000), and MgO's barriers on GaN are 2.3 eV for holes and 0.1 for electrons, against a measured 1.2 and 2.8 (Supardan and colleagues, 2019)."], "quench_ps": 14.1, "partly_crystallised": false, "density_g_cm3": 6.575, "optical_permittivity_zz": 3.388, "gap_ev": {"r2scan": 4.219, "hse06": 5.361, "dielectric_dependent_pbe0": 6.574, "dielectric_dependent_pbe0_with_vibrations": 6.409}, "cations": {"Ge": {"anions_around": 4.286, "median_bond_angstrom": 1.768}, "Hf": {"anions_around": 6.143, "median_bond_angstrom": 2.112}}, "largest_force_left_ev_angstrom": 0.032, "structure_from_learned_potential": {"lattice_angstrom": [[11.422, 0.0, 0.0], [0.0, 11.422, 0.0], [0.0, 0.0, 11.422]], "sites_fractional": [["O", 0.5878, 0.2364, 0.4156], ["Ge", 0.3036, 0.4248, 0.1513], ["Hf", 0.1967, 0.1515, 0.1877], ["O", 0.422, 0.3355, 0.1718], ["Ge", 0.2022, 0.4447, 0.6009], ["Ge", 0.6364, 0.2054, 0.7904], ["O", 0.8851, 0.0207, 0.9951], ["O", 0.4171, 0.5615, 0.8025], ["O", 0.0916, 0.7268, 0.1989], ["O", 0.504, 0.0908, 0.1144], ["O", 0.6847, 0.8975, 0.396], ["O", 0.6019, 0.7928, 0.7004], ["O", 0.5123, 0.0408, 0.3546], ["Hf", 0.747, 0.3108, 0.3942], ["O", 0.102, 0.3221, 0.6139], ["Hf", 0.4549, 0.424, 0.8992], ["Ge", 0.0168, 0.9803, 0.8903], ["Hf", 0.0303, 0.7037, 0.0348], ["Ge", 0.6392, 0.8423, 0.2579], ["Ge", 0.1423, 0.1615, 0.5463], ["O", 0.3558, 0.4051, 0.6214], ["O", 0.1794, 0.7477, 0.4068], ["O", 0.2399, 0.1478, 0.0227], ["O", 0.377, 0.8636, 0.792], ["O", 0.5646, 0.9031, 0.9557], ["Ge", 0.9222, 0.6402, 0.7244], ["Hf", 0.7093, 0.3818, 0.0748], ["O", 0.9308, 0.9626, 0.7609], ["O", 0.4722, 0.0748, 0.5807], ["Hf", 0.3564, 0.0427, 0.4489], ["O", 0.7053, 0.9402, 0.1546], ["O", 0.6798, 0.1862, 0.6337], ["O", 0.697, 0.2676, 0.927], ["O", 0.7445, 0.6862, 0.5253], ["O", 0.0542, 0.5235, 0.0528], ["Hf", 0.8756, 0.1963, 0.9206], ["O", 0.3069, 0.4693, 0.0016], ["Hf", 0.5316, 0.9219, 0.7917], ["Hf", 0.1491, 0.5922, 0.3217], ["O", 0.3358, 0.9151, 0.0396], ["O", 0.0754, 0.8775, 0.9926], ["O", 0.3768, 0.8694, 0.4702], ["O", 0.5361, 0.3267, 0.7623], ["Hf", 0.2517, 0.8463, 0.9092], ["Hf", 0.8436, 0.1078, 0.6566], ["O", 0.1728, 0.5023, 0.4673], ["O", 0.6884, 0.6998, 0.2534], ["O", 0.4981, 0.8497, 0.2011], ["O", 0.3317, 0.1567, 0.3036], ["Hf", 0.1568, 0.5136, 0.8997], ["O", 0.2927, 0.2047, 0.5373], ["O", 0.5145, 0.1048, 0.7977], ["O", 0.1456, 0.942, 0.8016], ["O", 0.0235, 0.187, 0.1655], ["O", 0.001, 0.6327, 0.8559], ["Hf", 0.9912, 0.3836, 0.1625], ["O", 0.0452, 0.1339, 0.899], ["Ge", 0.9482, 0.3604, 0.6426], ["Hf", 0.6318, 0.0685, 0.4809], ["O", 0.9962, 0.515, 0.2888], ["O", 0.5783, 0.467, 0.0068], ["O", 0.2366, 0.1518, 0.7493], ["Hf", 0.8288, 0.8308, 0.4898], ["O", 0.1184, 0.3441, 0.8981], ["O", 0.9272, 0.9631, 0.2348], ["O", 0.9862, 0.9257, 0.4686], ["O", 0.5782, 0.5443, 0.6232], ["O", 0.7736, 0.6257, 0.7618], ["O", 0.2895, 0.5496, 0.2353], ["O", 0.8816, 0.3243, 0.0334], ["Ge", 0.2007, 0.2138, 0.8888], ["Hf", 0.392, 0.213, 0.6947], ["Hf", 0.9488, 0.1309, 0.3166], ["O", 0.9445, 0.7653, 0.6344], ["O", 0.189, 0.7872, 0.6407], ["O", 0.9515, 0.5115, 0.6402], ["O", 0.0859, 0.1859, 0.4038], ["O", 0.6612, 0.2911, 0.2123], ["O", 0.1956, 0.0078, 0.5357], ["O", 0.8176, 0.4977, 0.1515], ["O", 0.0196, 0.1061, 0.6228], ["O", 0.9121, 0.7424, 0.357], ["O", 0.8756, 0.7765, 0.0692], ["Hf", 0.5033, 0.1969, 0.2503], ["Ge", 0.4814, 0.9442, 0.0796], ["Ge", 0.8477, 0.9208, 0.1077], ["Hf", 0.0699, 0.9154, 0.6372], ["O", 0.2001, 0.686, 0.953], ["O", 0.1819, 0.5242, 0.7271], ["O", 0.155, 0.9961, 0.2645], ["O", 0.7464, 0.48, 0.3986], ["O", 0.3618, 0.6358, 0.5518], ["O", 0.3469, 0.2881, 0.8614], ["Ge", 0.669, 0.6643, 0.6549], ["Ge", 0.284, 0.766, 0.5264], ["O", 0.7598, 0.1002, 0.8148], ["O", 0.7927, 0.1233, 0.4061], ["Ge", 0.4296, 0.5445, 0.6518], ["O", 0.7603, 0.9724, 0.5861], ["Hf", 0.8185, 0.5958, 0.2986], ["Hf", 0.061, 0.8609, 0.3153], ["O", 0.8879, 0.2973, 0.2873], ["O", 0.8658, 0.2887, 0.5389], ["O", 0.1742, 0.3442, 0.184], ["O", 0.8986, 0.2776, 0.7631]]}, "structure_after_r2scan": {"lattice_angstrom": [[11.685, 0.062, -0.068], [0.062, 11.325, 0.262], [-0.068, 0.262, 11.237]], "sites_fractional": [["O", 0.5891, 0.2226, 0.4098], ["Ge", 0.2992, 0.429, 0.156], ["Hf", 0.1933, 0.1581, 0.2083], ["O", 0.417, 0.3359, 0.1654], ["Ge", 0.2069, 0.4475, 0.6049], ["Ge", 0.6388, 0.2127, 0.784], ["O", 0.8881, 0.0238, 0.991], ["O", 0.4223, 0.562, 0.8066], ["O", 0.0883, 0.728, 0.198], ["O", 0.4996, 0.0941, 0.1048], ["O", 0.6889, 0.8984, 0.3862], ["O", 0.5978, 0.778, 0.7016], ["O", 0.5103, 0.0318, 0.3525], ["Hf", 0.7441, 0.3053, 0.3975], ["O", 0.1113, 0.321, 0.6154], ["Hf", 0.4528, 0.4248, 0.9162], ["Ge", 0.0196, 0.9872, 0.8882], ["Hf", 0.0291, 0.7087, 0.0313], ["Ge", 0.64, 0.8434, 0.2474], ["Ge", 0.1531, 0.1617, 0.5505], ["O", 0.3564, 0.4033, 0.63], ["O", 0.1644, 0.7375, 0.4128], ["O", 0.2341, 0.1523, 0.0417], ["O", 0.3751, 0.8652, 0.7761], ["O", 0.5593, 0.9154, 0.9345], ["Ge", 0.9198, 0.6348, 0.7215], ["Hf", 0.7145, 0.3815, 0.0732], ["O", 0.933, 0.9687, 0.759], ["O", 0.4967, 0.019, 0.5855], ["Hf", 0.3652, 0.032, 0.4604], ["O", 0.7057, 0.9452, 0.1436], ["O", 0.6824, 0.204, 0.6253], ["O", 0.7016, 0.2713, 0.9235], ["O", 0.7448, 0.6859, 0.5248], ["O", 0.0558, 0.5272, 0.0599], ["Hf", 0.8737, 0.1996, 0.9166], ["O", 0.303, 0.4781, 0.0034], ["Hf", 0.5266, 0.9223, 0.7621], ["Hf", 0.1446, 0.5872, 0.3164], ["O", 0.3382, 0.9186, 0.0228], ["O", 0.0781, 0.8804, 0.9916], ["O", 0.3583, 0.8586, 0.4609], ["O", 0.5313, 0.3348, 0.7745], ["Hf", 0.2539, 0.8481, 0.8961], ["Hf", 0.8428, 0.1142, 0.6428], ["O", 0.18, 0.4932, 0.4627], ["O", 0.6921, 0.7009, 0.2496], ["O", 0.503, 0.8499, 0.1862], ["O", 0.3358, 0.1527, 0.3131], ["Hf", 0.1529, 0.5186, 0.9021], ["O", 0.308, 0.1904, 0.5537], ["O", 0.5167, 0.1134, 0.787], ["O", 0.1446, 0.9514, 0.7964], ["O", 0.0232, 0.1935, 0.1767], ["O", 0.9967, 0.6296, 0.8559], ["Hf", 0.9866, 0.3833, 0.1654], ["O", 0.0464, 0.139, 0.9039], ["Ge", 0.9601, 0.3614, 0.6364], ["Hf", 0.6334, 0.0542, 0.4763], ["O", 0.9922, 0.511, 0.2952], ["O", 0.5826, 0.4695, 0.0111], ["O", 0.234, 0.1603, 0.763], ["Hf", 0.8286, 0.8317, 0.4898], ["O", 0.1168, 0.3493, 0.9072], ["O", 0.9217, 0.9695, 0.2359], ["O", 0.9824, 0.9329, 0.4642], ["O", 0.5748, 0.5415, 0.6152], ["O", 0.7758, 0.6087, 0.7579], ["O", 0.2885, 0.5539, 0.2368], ["O", 0.8825, 0.3249, 0.0315], ["Ge", 0.194, 0.216, 0.9024], ["Hf", 0.3879, 0.2259, 0.7187], ["Hf", 0.9551, 0.128, 0.3309], ["O", 0.9404, 0.7672, 0.6351], ["O", 0.1811, 0.7839, 0.6473], ["O", 0.962, 0.5143, 0.6343], ["O", 0.1012, 0.1918, 0.4009], ["O", 0.6585, 0.2864, 0.2091], ["O", 0.1978, 0.006, 0.5407], ["O", 0.8197, 0.4972, 0.1513], ["O", 0.0209, 0.1093, 0.613], ["O", 0.9085, 0.7436, 0.3573], ["O", 0.8789, 0.7807, 0.0722], ["Hf", 0.5011, 0.1919, 0.2446], ["Ge", 0.481, 0.9494, 0.0604], ["Ge", 0.8471, 0.9251, 0.107], ["Hf", 0.0659, 0.9177, 0.6358], ["O", 0.1946, 0.6904, 0.9482], ["O", 0.1847, 0.5265, 0.7283], ["O", 0.1439, 0.9972, 0.2722], ["O", 0.7448, 0.4758, 0.3982], ["O", 0.3505, 0.6288, 0.5563], ["O", 0.3434, 0.2904, 0.8783], ["Ge", 0.6683, 0.655, 0.6532], ["Ge", 0.2695, 0.7583, 0.5298], ["O", 0.7612, 0.1081, 0.807], ["O", 0.8031, 0.121, 0.4317], ["Ge", 0.4326, 0.5417, 0.6559], ["O", 0.7587, 0.9656, 0.5928], ["Hf", 0.8202, 0.5939, 0.2984], ["Hf", 0.054, 0.857, 0.314], ["O", 0.8799, 0.2896, 0.2893], ["O", 0.877, 0.294, 0.5331], ["O", 0.1723, 0.3516, 0.1951], ["O", 0.9065, 0.2787, 0.7577]]}, "run_times": ["r²SCAN and HSE06 on the channel's crystal in our DFT code (8 atoms): 8 s on 16 vCPUs (Intel Xeon).", "melt, quench and vibrations of the glass with PET-MAD, 6 runs (105 atoms): 2,201 to 2,334 s each on 4 vCPUs (AMD EPYC).", "r²SCAN relaxation of the glass in our DFT code, 6 runs (105 atoms): 218 to 777 s each on 16 vCPUs (AMD EPYC, Intel Xeon).", "levels of the glass in our DFT code, once with HSE06 and twice with dielectric-dependent PBE0, 6 runs (105 atoms): 454 to 1,635 s each on 16 vCPUs (AMD EPYC, Intel Xeon).", "melt and quench of the insulator on the channel with PET-MAD, 10 runs (279 atoms): 1,330 to 20,921 s each on 16 vCPUs (AMD EPYC).", "r²SCAN relaxation of the stack in our DFT code, 10 runs (375 atoms): 250 to 1,006 s each on 16 vCPUs (AMD EPYC, Intel Xeon)."]}